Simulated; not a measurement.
{"formula": "C5H13NO", "space_group": "P2_12_12_1", "property": "electric field gradients and quadrupole couplings", "method": {"name": "r²SCAN+rVV10", "program": "dft", "known_error": "In our tests on 74 crystals, 83 quadrupole couplings of various elements lay typically 10% from the measured ones, and within 25% four times in five, though small ones can be far off."}, "notes": ["The gradients are for atoms at rest. Vzz is the tensor's principal value of largest size. A coupling is the size of eQVzz/h, for the isotope's tabulated quadrupole moment Q (Stone, IAEA, INDC(NDS)-0833, 2021). A site's number counts its element's sites in the structure's order.", "Our tests had no ²H, and no ¹⁴N in a molecule. Where water or a CH₃, NH₃ or NH₄ group turns, a measured coupling is an average, and can be far smaller.", "The remaining notes are on the crystal's structure and ground state.", "In a crystal of molecules, the gap in r²SCAN+rVV10 was typically 35 to 45% narrower than by G₀W₀ in our tests."], "caution": "Some of these results are doubtful; see the notes after them.", "structure": {"cell": {"a": 4.688, "b": 8.506, "c": 14.836}, "sites": [["C", "4a", 0.1427, 0.245, 0.3512], ["C", "4a", 0.1549, 0.5284, 0.4021], ["C", "4a", 0.2233, 0.3086, 0.8833], ["C", "4a", 0.2161, 0.4839, 0.4999], ["C", "4a", 0.226, 0.5937, 0.8359], ["H", "4a", -0.0058, 0.6035, 0.8478], ["H", "4a", 0.0081, 0.8097, 0.6066], ["H", "4a", 0.0536, 0.5256, 0.0108], ["H", "4a", 0.0771, 0.0325, 0.1084], ["H", "4a", 0.0912, 0.7549, 0.1534], ["H", "4a", 0.084, 0.0592, 0.275], ["H", "4a", 0.1173, 0.4755, 0.7208], ["H", "4a", 0.1192, 0.3726, 0.5199], ["H", "4a", 0.1356, 0.5742, 0.5455], ["H", "4a", 0.1942, 0.2049, 0.4193], ["H", "4a", 0.1851, 0.7782, 0.4294], ["H", "4a", 0.2314, 0.3544, 0.204], ["H", "4a", 0.2636, 0.2692, 0.8145], ["O", "4a", 0.2437, 0.1364, 0.2865], ["N", "4a", 0.2197, 0.4537, 0.2421]], "relaxed_in": "r²SCAN+rVV10", "starting_structure": "a measured one from the Crystallography Open Database"}, "values": {"sites": {"C1": {"Vzz_1e21_V_per_m2": 3.21, "asymmetry": 0.14}, "C2": {"Vzz_1e21_V_per_m2": -0.33, "asymmetry": 0.15}, "C3": {"Vzz_1e21_V_per_m2": 0.45, "asymmetry": 0.83}, "C4": {"Vzz_1e21_V_per_m2": 0.38, "asymmetry": 0.6}, "C5": {"Vzz_1e21_V_per_m2": 2.04, "asymmetry": 0.14}, "H1": {"Vzz_1e21_V_per_m2": 2.58, "asymmetry": 0.03, "isotope": "2H", "quadrupole_coupling_size_MHz": 0.178, "highest_NQR_line_MHz": 0.135}, "H2": {"Vzz_1e21_V_per_m2": 2.78, "asymmetry": 0.04, "isotope": "2H", "quadrupole_coupling_size_MHz": 0.192, "highest_NQR_line_MHz": 0.146}, "H3": {"Vzz_1e21_V_per_m2": 2.78, "asymmetry": 0.02, "isotope": "2H", "quadrupole_coupling_size_MHz": 0.192, "highest_NQR_line_MHz": 0.145}, "H4": {"Vzz_1e21_V_per_m2": 2.66, "asymmetry": 0.01, "isotope": "2H", "quadrupole_coupling_size_MHz": 0.184, "highest_NQR_line_MHz": 0.139}, "H5": {"Vzz_1e21_V_per_m2": 2.6, "asymmetry": 0.07, "isotope": "2H", "quadrupole_coupling_size_MHz": 0.18, "highest_NQR_line_MHz": 0.138}, "H6": {"Vzz_1e21_V_per_m2": 2.28, "asymmetry": 0.23, "isotope": "2H", "quadrupole_coupling_size_MHz": 0.157, "highest_NQR_line_MHz": 0.127}, "H7": {"Vzz_1e21_V_per_m2": 3.16, "asymmetry": 0.12, "isotope": "2H", "quadrupole_coupling_size_MHz": 0.218, "highest_NQR_line_MHz": 0.17}, "H8": {"Vzz_1e21_V_per_m2": 2.83, "asymmetry": 0.02, "isotope": "2H", "quadrupole_coupling_size_MHz": 0.196, "highest_NQR_line_MHz": 0.148}, "H9": {"Vzz_1e21_V_per_m2": 2.83, "asymmetry": 0.02, "isotope": "2H", "quadrupole_coupling_size_MHz": 0.195, "highest_NQR_line_MHz": 0.148}, "H10": {"Vzz_1e21_V_per_m2": 2.7, "asymmetry": 0.06, "isotope": "2H", "quadrupole_coupling_size_MHz": 0.187, "highest_NQR_line_MHz": 0.143}, "H11": {"Vzz_1e21_V_per_m2": 2.8, "asymmetry": 0.02, "isotope": "2H", "quadrupole_coupling_size_MHz": 0.193, "highest_NQR_line_MHz": 0.146}, "H12": {"Vzz_1e21_V_per_m2": 3.54, "asymmetry": 0.12, "isotope": "2H", "quadrupole_coupling_size_MHz": 0.245, "highest_NQR_line_MHz": 0.191}, "H13": {"Vzz_1e21_V_per_m2": 2.83, "asymmetry": 0.02, "isotope": "2H", "quadrupole_coupling_size_MHz": 0.195, "highest_NQR_line_MHz": 0.147}, "O": {"Vzz_1e21_V_per_m2": 15.7, "asymmetry": 0.92, "isotope": "17O", "quadrupole_coupling_size_MHz": 9.69, "highest_NQR_line_MHz": 2.6}, "N": {"Vzz_1e21_V_per_m2": -7.67, "asymmetry": 0.35, "Vzz_axis": "at 68° to the line to its nearest atom, an H", "isotope": "14N", "quadrupole_coupling_size_MHz": 3.79, "highest_NQR_line_MHz": 3.17}}}, "ground_state": {"method": "r²SCAN+rVV10", "program": "dft", "energy_above_hull_meV_per_atom": 81, "magnetic_order": "none"}, "notes_on_the_results": {"notes": ["By Löwdin's projections, N's p orbital along the axis of Vzz holds 1.68 electrons, and the two across it 1.27 each on average. These counts move charge from anions to cations, so they compare only between sites with like neighbours, and to about 0.03 electron. In our tests such counts followed large changes of a gradient, but not always those of about 10%.", "Where the asymmetry is near 1, Vzz's sign and axis say little.", "The remaining notes are on the crystal's structure and ground state.", "Its volume ends 8% smaller than in the measured structure from which it began. The calculation leaves out thermal and zero-point expansion.", "Another structure of this formula, a measured one (COD 2208367) in space group P2_1/c, made of separate C₅H₁₁N and H₂O groups, lies 19 meV per atom below the crystal."]}, "run_times": {"this_property": ["r²SCAN+rVV10 single point with electric field gradients (80 atoms, 72 k-points): 20 s on 16 vCPUs (AMD EPYC).", "r²SCAN+rVV10 single point (80 atoms, 72 k-points): 42 s on 16 vCPUs (AMD EPYC).", "Together these used 17 vCPU-minutes."]}}